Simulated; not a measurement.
{"formula": "Zr3FePd12", "space_group": "P4/mmm", "property": "electric field gradients and quadrupole couplings", "method": {"name": "r²SCAN", "program": "our DFT code", "known_error": "In our tests on 74 crystals, none a known magnet or with a U, 83 quadrupole couplings lay typically 10% from the measured ones, but small ones can be far off, and in four salts with nearly degenerate d orbitals Fe's Mössbauer splittings were mostly 1.6 to 3 times too large."}, "notes": ["The gradients are for atoms at rest. Vzz is the tensor's principal value of largest size. A coupling is the size of eQVzz/h, for the isotope's tabulated quadrupole moment Q (Stone, IAEA, INDC(NDS)-0833, 2021). A site's number counts its element's sites in the structure's order.", "The gradients are those of the magnetic state, whose order, uneven filling of the orbitals or slight distortion can give a site a gradient or an asymmetry that the structure's symmetry forbids. Where it makes a site's atoms differ, the largest is given. An NQR line leaves out the hyperfine field of that order, which would split it.", "The remaining notes are on the crystal's structure and ground state.", "r²SCAN can give a metal moments that are too large, or that the real one lacks, and can choose the wrong order."], "caution": "Some of these results are doubtful; see the notes after them.", "structure": {"cell": {"a": 3.974, "c": 15.814}, "sites": [["Zr", "1a", 0, 0, 0], ["Zr", "2g", 0, 0, 0.2575], ["Fe", "1b", 0, 0, 0.5], ["Pd", "1c", 0.5, 0.5, 0], ["Pd", "1d", 0.5, 0.5, 0.5], ["Pd", "2h", 0.5, 0.5, 0.2525], ["Pd", "4i", 0, 0.5, 0.1263], ["Pd", "4i", 0, 0.5, 0.38]], "relaxed_in": "r²SCAN", "starting_structure": "a calculated one from the Alexandria database"}, "values": {"sites": {"Zr1": {"Vzz_1e21_V_per_m2": null}, "Zr2": {"Vzz_1e21_V_per_m2": null}, "Fe": {"Vzz_1e21_V_per_m2": -0.71, "asymmetry": 0.11}, "Pd1": {"Vzz_1e21_V_per_m2": -9.49, "asymmetry": 0.01, "Vzz_axis": "along c", "isotope": "105Pd", "quadrupole_coupling_size_MHz": 151, "highest_NQR_line_MHz": 45.4}, "Pd2": {"Vzz_1e21_V_per_m2": -5.66, "asymmetry": 0.07, "Vzz_axis": "along c", "isotope": "105Pd", "quadrupole_coupling_size_MHz": 90.4, "highest_NQR_line_MHz": 27.1}, "Pd3": {"Vzz_1e21_V_per_m2": -10.2, "asymmetry": 0.02, "Vzz_axis": "along c", "isotope": "105Pd", "quadrupole_coupling_size_MHz": 163, "highest_NQR_line_MHz": 48.9}, "Pd4": {"Vzz_1e21_V_per_m2": -9.13, "asymmetry": 0.07, "Vzz_axis": "at right angles to c", "isotope": "105Pd", "quadrupole_coupling_size_MHz": 146, "highest_NQR_line_MHz": 43.7}, "Pd5": {"Vzz_1e21_V_per_m2": -7.9, "asymmetry": 0.08, "Vzz_axis": "at right angles to c", "isotope": "105Pd", "quadrupole_coupling_size_MHz": 126, "highest_NQR_line_MHz": 37.8}}}, "ground_state": {"method": "r²SCAN", "program": "our DFT code", "energy_above_hull_meV_per_atom": 0, "magnetic_order": "antiferromagnetic"}, "notes_on_the_results": {"notes": ["In 10²¹ V/m², Vzz comes out as +0.03 (asymmetry 0.55) at Zr1 and +0.07 (asymmetry 0.94) at Zr2. That isn't given as a value, since it changes much with the k-points.", "By Löwdin's projections, Pd1's d orbitals hold 9.29 electrons, and dxy + dx²−y² − (dxz + dyz)/2 − dz² is −0.06, with z along the axis of Vzz; Pd3's d orbitals hold 9.29 electrons, and dxy + dx²−y² − (dxz + dyz)/2 − dz² is −0.06, with z along the axis of Vzz; Pd4's d orbitals hold 9.30 electrons, and dxy + dx²−y² − (dxz + dyz)/2 − dz² is −0.05, with z along the axis of Vzz. These counts move charge from anions to cations, so they compare only between sites with like neighbours, and to about 0.03 electron. A positive imbalance makes Vzz more positive, but uneven p orbitals, which aren't counted, often outweigh it.", "The gradient at Pd1, Pd2, Pd3, Pd4 and Pd5 is what is left of large parts that cancel. In our repeats of gradients over 0.3 × 10²¹ V/m² that passed our other checks, our DFT code's and VASP's sizes differed by over a quarter at 3 of 36 sites of Pd and 12 of 55 of Pt.", "At Fe, a coarser mesh of k-points may change the gradient by up to a quarter, or by 0.04 × 10²¹ V/m² where it is small.", "Where the asymmetry is near 1, Vzz's sign and axis say little."]}, "run_times": {"this_property": ["Our DFT code, r²SCAN single point with electric field gradients, 2 runs (32 atoms, spin-polarised): 59 s (112 k-points) and 91 s (200 k-points) on 16 vCPUs (AMD EPYC).", "Our DFT code, r²SCAN single point (32 atoms, 320 k-points, spin-polarised): 4.5 min on 16 vCPUs (Intel Xeon).", "Together these used 1.9 vCPU-hours."]}}